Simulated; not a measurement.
{"material": "amorphous Si₀.₈Al₀.₂O₁.₉ on monolayer WSe₂", "family": "amorphous insulators on monolayer channels", "design": {"channel": "WSe2", "host": "Si", "guest": "Al", "share": 0.2, "nitrogen": 0}, "what": "one periodic stack of amorphous Si₀.₈Al₀.₂O₁.₉ and monolayer WSe₂, with two interfaces", "formula": "Al10W12H8O99Se24Si40", "method": "A stack is periodic, with one perfect trigonal prismatic sheet of 12 formula units between the two faces of a film of the insulator. The film was melted and quenched alone by the learned potential PET-MAD, with every mass set to 25 u, and four hydrogens on each face, which extra anions balance (two H₂O in an oxide). Restraints kept it within 21 Å, the anions apart, and each hydrogen on an anion near its face. That potential, with D3's dispersion, laid the sheet on the film and set the stack's height. Then r²SCAN+rVV10 relaxed its atoms for up to about eight steps at Γ, and r²SCAN at one other k-point lined up the sheet and the film's middle by the potentials at their atoms. The insulator's edges are medians over 6 cells of the glass alone, which PET-MAD quenched and r²SCAN relaxed. They are from PBE0 with 1/ε∞ of exact exchange, in one snapshot of PET-MAD's zero-point and 300 K vibrations. The sheet is cut from the 2H crystal, as r²SCAN+rVV10 relaxes that. Its edges are the free sheet's in HSE06, each moved as spin–orbit coupling moves r²SCAN's. The code is our DFT code, but for the crystal, the spin–orbit shifts and the glass's ε∞, which are VASP's.", "check_against_measurements": {"summary": "This method failed its check, against 20 barriers for holes by photoemission on MoS₂ and WS₂ of one or more layers. A change of insulator was 1.31 eV off (root mean square), where 0.5 was allowed and predicting no change gives 1.28. The values were 1.0 eV off, and the worst, one each of TiO₂ and ZnO, 2.5 eV. Three changes of channel on silica were 0.95 eV off, against 0.57. Six conduction edges by internal photoemission were from 0.4 eV too low to 1.4 eV too high. These figures are from before hydrogen was tethered to the anions in the melt. The channel's gap, which the barrier for electrons subtracts, is unchecked, as are the density, the permittivity and the bonds.", "properties": {}}, "caveats": ["The barriers rest on the dipoles of the film's faces, which the potential and the assumed amount of hydrogen set, and the standard errors leave that out. The potential feels no long-range field, and nothing keeps a film unpolarised. So a stack's barriers are for the film's middle, between faces whose own can differ by 2 eV. An insulator that is grown on a sheet may meet it quite differently, and its screening of the sheet's gap isn't included.", "A stack has a gap if r²SCAN gives it over 0.3 eV at its one k-point. The others are averaged in, and the mean is unsound if they are the majority.", "By our own rule, a cell is partly crystallised if its cations' strongest Bragg peak is over half a perfect crystal's. Glassy ones have 0.15 to 0.4 of it, and some lie between.", "The hybrid's gaps of these glasses can miss those of real films by about 2 eV either way. Silica's is 9.9 eV against a measured 8.9 (Afanas'ev and Stesmans, 2000).", "The quick quench leaves defects in some films, such as molecules of water, or silicon with under four anions."], "against_photoemission": "This very pair wasn't compared. In the check's SiO₂ on multilayer WSe₂, the insulator's conduction edge over the channel's valence edge is 0.41 eV below one group's measured value. This design may miss by another amount.", "this_stack": {"electron_barrier_ev": 1.587, "hole_barrier_ev": 5.627, "r2scan_gap_at_one_k_point_ev": 2.3}, "mean_of_all_stacks": {"electron_barrier_ev": 1.92, "hole_barrier_ev": 5.294, "percent_with_a_gap": 100.0}, "partly_crystallised": false, "strongest_bragg_peak_of_the_cations": 0.167, "closest_pair_across_without_hydrogen": {"atoms": "Se–O", "angstrom": 3.11}, "hydrogens_on_no_anion": 0, "oxygens_with_two_or_more_hydrogens": 0, "silicons_with_under_four_anions": 0, "quench_ps": 13.8, "structure_from_learned_potential": {"lattice_angstrom": [[11.424, 0.0, 0.0], [-5.712, 9.894, 0.0], [0.0, 0.0, 28.418]], "sites_fractional": [["W", 0.1918, 0.6673, 0.0588], ["Se", 0.8588, 0.3334, 0.9999], ["Se", 0.8584, 0.3339, 0.1171], ["W", 0.3588, 0.0008, 0.0591], ["Se", 0.0261, 0.6676, 0.0001], ["Se", 0.0247, 0.6668, 0.1172], ["W", 0.1914, 0.1664, 0.0588], ["Se", 0.8588, 0.8338, 0.0004], ["Se", 0.8587, 0.8345, 0.1171], ["W", 0.3583, 0.4999, 0.0588], ["Se", 0.0255, 0.1672, 0.0001], ["Se", 0.0249, 0.1671, 0.1173], ["W", 0.5261, 0.8343, 0.059], ["Se", 0.1925, 0.5009, 0.0003], ["Se", 0.1915, 0.5003, 0.1171], ["W", 0.5257, 0.333, 0.0585], ["Se", 0.1925, 0.0, 0.0004], ["Se", 0.1915, 0.0002, 0.1176], ["W", 0.6929, 0.6671, 0.0589], ["Se", 0.3584, 0.3336, 0.0002], ["Se", 0.359, 0.3326, 0.1168], ["W", 0.8583, 0.0009, 0.0587], ["Se", 0.526, 0.6665, 0.0012], ["Se", 0.5257, 0.667, 0.1171], ["W", 0.6918, 0.1668, 0.0586], ["Se", 0.3595, 0.8343, 0.001], ["Se", 0.3587, 0.8337, 0.1176], ["W", 0.8592, 0.5003, 0.0583], ["Se", 0.5249, 0.1662, 0.0001], ["Se", 0.526, 0.1674, 0.1174], ["W", 0.0254, 0.8338, 0.0589], ["Se", 0.6921, 0.5005, 1.0], ["Se", 0.6931, 0.4998, 0.1164], ["W", 0.025, 0.3335, 0.0586], ["Se", 0.6913, 0.9999, 0.0], ["Se", 0.692, 0.0009, 0.1173], ["Si", 0.1219, 0.2669, 0.5858], ["O", 0.7665, 0.6284, 0.2934], ["Si", 0.25, 0.8598, 0.4086], ["O", 0.3562, 0.8418, 0.3767], ["O", 0.668, 0.3085, 0.6332], ["Si", 0.9525, 0.8359, 0.788], ["O", 0.6953, 0.8286, 0.8935], ["O", 0.5577, 0.7274, 0.2407], ["O", 0.6162, 0.3634, 0.312], ["Si", 0.2716, 0.0017, 0.7923], ["O", 0.3481, 0.0204, 0.8438], ["Si", 0.96, 0.6643, 0.5146], ["O", 0.3588, 0.4873, 0.2145], ["Si", 0.6135, 0.4233, 0.7343], ["O", 0.315, 0.1235, 0.4939], ["O", 0.4322, 0.8503, 0.843], ["O", 0.2825, 0.5523, 0.5018], ["Si", 0.5505, 0.7601, 0.7556], ["O", 0.2809, 0.6537, 0.5759], ["O", 0.5263, 0.2096, 0.2353], ["Al", 0.6329, 0.6363, 0.6698], ["O", 0.1485, 0.6365, 0.6539], ["O", 0.1045, 0.7151, 0.4119], ["O", 0.7105, 0.383, 0.7619], ["Si", 0.4949, 0.2221, 0.2907], ["Si", 0.8243, 0.7659, 0.5779], ["O", 0.4321, 0.5276, 0.5755], ["Si", 0.3432, 0.9583, 0.6095], ["O", 0.1125, 0.9076, 0.7979], ["O", 0.2284, 0.974, 0.3814], ["Si", 0.5031, 0.5672, 0.2409], ["O", 0.5397, 0.8014, 0.5316], ["Si", 0.889, 0.6344, 0.7116], ["O", 0.9636, 0.1896, 0.2966], ["O", 0.6267, 0.6338, 0.3773], ["O", 0.5526, 0.8795, 0.308], ["O", 0.3685, 0.9765, 0.5534], ["O", 0.0291, 0.8186, 0.4934], ["O", 0.0577, 0.1866, 0.7311], ["Si", 0.5088, 0.4593, 0.8267], ["O", 0.5214, 0.3367, 0.8492], ["O", 0.7222, 0.5585, 0.7012], ["Si", 0.7675, 0.5858, 0.2374], ["O", 0.0628, 0.6212, 0.5337], ["Si", 0.2895, 0.5211, 0.8011], ["O", 0.0478, 0.0477, 0.4788], ["O", 0.3616, 0.4481, 0.8287], ["O", 0.5809, 0.1248, 0.7935], ["O", 0.5564, 0.1242, 0.4915], ["O", 0.7268, 0.003, 0.2356], ["O", 0.819, 0.2548, 0.4595], ["O", 0.5998, 0.5301, 0.451], ["Al", 0.6245, 0.5142, 0.3279], ["O", 0.3988, 0.6359, 0.7658], ["O", 0.8824, 0.2596, 0.7588], ["O", 0.9314, 0.5216, 0.7055], ["O", 0.1541, 0.4155, 0.7734], ["O", 0.4036, 0.6851, 0.9124], ["Si", 0.9459, 0.3302, 0.4231], ["O", 0.713, 0.959, 0.5994], ["O", 0.9218, 0.928, 0.7532], ["O", 0.3655, 0.5263, 0.4226], ["Si", 0.5487, 0.2081, 0.6681], ["O", 0.7162, 0.7032, 0.6186], ["Al", 0.8832, 0.0515, 0.2619], ["O", 0.9902, 0.8936, 0.405], ["O", 0.5425, 0.4753, 0.7701], ["Si", 0.9788, 0.0362, 0.7106], ["Si", 0.2965, 0.6915, 0.6319], ["O", 0.7973, 0.1875, 0.6379], ["O", 0.3451, 0.16, 0.7797], ["O", 0.9833, 0.1425, 0.6057], ["O", 0.7617, 0.267, 0.5508], ["O", 0.9649, 0.7496, 0.6732], ["Si", 0.0159, 0.4942, 0.6657], ["O", 0.4824, 0.0929, 0.3188], ["Al", 0.3441, 0.3511, 0.322], ["Si", 0.9497, 0.5902, 0.4161], ["Si", 0.0548, 0.2234, 0.3431], ["Si", 0.2425, 0.4407, 0.4598], ["Si", 0.0535, 0.8888, 0.6437], ["O", 0.3398, 0.9418, 0.7538], ["O", 0.8895, 0.566, 0.4694], ["O", 0.0835, 0.0112, 0.6792], ["O", 0.6231, 0.7355, 0.7126], ["Si", 0.6457, 0.8693, 0.2685], ["Al", 0.1426, 0.5313, 0.541], ["O", 0.0495, 0.3859, 0.6884], ["O", 0.9936, 0.9979, 0.2399], ["Si", 0.3776, 0.4844, 0.6288], ["O", 0.7871, 0.8802, 0.291], ["Si", 0.197, 0.1628, 0.4985], ["O", 0.3517, 0.2222, 0.2936], ["O", 0.5128, 0.2978, 0.7016], ["O", 0.0848, 0.367, 0.5579], ["Si", 0.3908, 0.0349, 0.4994], ["O", 0.3856, 0.8545, 0.6332], ["O", 0.8863, 0.7319, 0.2214], ["O", 0.2395, 0.5903, 0.8398], ["O", 0.4802, 0.5096, 0.2953], ["O", 0.8489, 0.6516, 0.5527], ["Si", 0.7065, 0.7557, 0.8455], ["O", 0.9342, 0.4505, 0.3964], ["Si", 0.6914, 0.9112, 0.5446], ["Al", 0.4138, 0.644, 0.544], ["O", 0.2003, 0.3568, 0.3357], ["O", 0.3641, 0.6104, 0.6534], ["Al", 0.4625, 0.9425, 0.3337], ["Si", 0.734, 0.6505, 0.4227], ["O", 0.1851, 0.1968, 0.5525], ["Al", 0.7269, 0.2431, 0.7576], ["O", 0.8488, 0.0112, 0.6798], ["Si", 0.0342, 0.3131, 0.7393], ["O", 0.1879, 0.8996, 0.6227], ["O", 0.0949, 0.1071, 0.354], ["O", 0.4273, 0.0991, 0.6374], ["O", 0.2131, 0.7534, 0.8989], ["O", 0.0336, 0.8704, 0.3154], ["O", 0.4534, 0.3905, 0.3723], ["O", 0.9663, 0.8843, 0.5992], ["Si", 0.9677, 0.8917, 0.4606], ["O", 0.6161, 0.539, 0.2169], ["Si", 0.7157, 0.1726, 0.5029], ["O", 0.9284, 0.4419, 0.6172], ["O", 0.595, 0.128, 0.7087], ["Si", 0.7899, 0.3009, 0.6064], ["O", 0.642, 0.7952, 0.8029], ["O", 0.9103, 0.6913, 0.7641], ["O", 0.5459, 0.8982, 0.7442], ["Si", 0.492, 0.509, 0.4093], ["Al", 0.9058, 0.8234, 0.2745], ["Al", 0.4691, 0.1851, 0.8229], ["O", 0.623, 0.594, 0.8533], ["O", 0.0904, 0.4101, 0.4511], ["Si", 0.5014, 0.0069, 0.7508], ["O", 0.866, 0.8079, 0.8357], ["Si", 0.09, 0.9641, 0.361], ["O", 0.7918, 0.4599, 0.2252], ["O", 0.964, 0.2333, 0.3862], ["O", 0.7886, 0.8464, 0.5385], ["O", 0.2454, 0.303, 0.4689], ["O", 0.8314, 0.6134, 0.3915], ["Si", 0.8369, 0.0719, 0.6299], ["O", 0.3192, 0.9142, 0.4605], ["O", 0.7352, 0.0433, 0.5119], ["O", 0.8018, 0.782, 0.4557], ["Si", 0.3225, 0.7216, 0.8732], ["O", 0.2313, 0.3462, 0.6273], ["O", 0.4886, 0.4824, 0.6615], ["H", 0.6151, 0.2794, 0.2256], ["H", 0.0902, 0.0521, 0.2437], ["H", 0.3488, 0.4205, 0.1915], ["H", 0.8528, 0.4488, 0.2455], ["H", 0.413, 0.9257, 0.8454], ["H", 0.2212, 0.8381, 0.8892], ["H", 0.7536, 0.835, 0.9192], ["H", 0.5011, 0.7385, 0.9093]]}, "structure_after_r2scan": {"lattice_angstrom": [[11.424, 0.0, 0.0], [-5.712, 9.894, 0.0], [0.0, 0.0, 28.418]], "sites_fractional": [["W", 0.2298, 0.6952, 0.0573], ["Se", 0.8966, 0.3615, 0.9985], ["Se", 0.8966, 0.3616, 0.1161], ["W", 0.3971, 0.0289, 0.0578], ["Se", 0.0631, 0.6948, 0.9985], ["Se", 0.0632, 0.695, 0.1162], ["W", 0.2291, 0.1939, 0.0572], ["Se", 0.896, 0.8614, 0.9985], ["Se", 0.8966, 0.8623, 0.116], ["W", 0.3958, 0.5283, 0.0574], ["Se", 0.0631, 0.195, 0.9984], ["Se", 0.0629, 0.1947, 0.1161], ["W", 0.5636, 0.8617, 0.0579], ["Se", 0.2292, 0.5282, 0.9986], ["Se", 0.2293, 0.5286, 0.1161], ["W", 0.5641, 0.3616, 0.0572], ["Se", 0.2304, 0.0279, 0.9986], ["Se", 0.2294, 0.0278, 0.1163], ["W", 0.7301, 0.6947, 0.0576], ["Se", 0.3964, 0.3617, 0.9986], ["Se", 0.3963, 0.3604, 0.1153], ["W", 0.8962, 0.0285, 0.0572], ["Se", 0.5635, 0.6944, 0.9995], ["Se", 0.5631, 0.6943, 0.1165], ["W", 0.7298, 0.1948, 0.0574], ["Se", 0.3978, 0.8627, 0.9992], ["Se", 0.3965, 0.8616, 0.1165], ["W", 0.897, 0.5285, 0.0572], ["Se", 0.5632, 0.1948, 0.9986], ["Se", 0.5641, 0.1957, 0.1164], ["W", 0.0632, 0.8614, 0.0573], ["Se", 0.7302, 0.5286, 0.9984], ["Se", 0.731, 0.5283, 0.1156], ["W", 0.0632, 0.3616, 0.0573], ["Se", 0.7291, 0.0279, 0.9986], ["Se", 0.7303, 0.0287, 0.1163], ["Si", 0.1098, 0.2601, 0.5854], ["O", 0.7629, 0.6197, 0.2933], ["Si", 0.2361, 0.8498, 0.4101], ["O", 0.341, 0.8271, 0.3795], ["O", 0.6574, 0.304, 0.6334], ["Si", 0.9471, 0.8319, 0.7878], ["O", 0.6983, 0.8366, 0.892], ["O", 0.5446, 0.7083, 0.2445], ["O", 0.611, 0.3521, 0.3219], ["Si", 0.2665, 0.9978, 0.7929], ["O", 0.3422, 0.0163, 0.8445], ["Si", 0.9474, 0.6571, 0.5145], ["O", 0.3492, 0.4638, 0.2182], ["Si", 0.6059, 0.4203, 0.7353], ["O", 0.3032, 0.1179, 0.4937], ["O", 0.4339, 0.8512, 0.8405], ["O", 0.2707, 0.5452, 0.5019], ["Si", 0.5461, 0.7586, 0.7554], ["O", 0.2695, 0.6472, 0.5755], ["O", 0.533, 0.2024, 0.2433], ["Al", 0.6219, 0.6297, 0.6694], ["O", 0.1374, 0.631, 0.6532], ["O", 0.0891, 0.7057, 0.4134], ["O", 0.7036, 0.3805, 0.7624], ["Si", 0.4954, 0.2107, 0.2982], ["Si", 0.8134, 0.7604, 0.5777], ["O", 0.4192, 0.5194, 0.5751], ["Si", 0.3341, 0.9545, 0.6102], ["O", 0.1072, 0.9041, 0.7969], ["O", 0.2154, 0.9643, 0.3832], ["Si", 0.4946, 0.549, 0.2431], ["O", 0.5283, 0.7948, 0.5327], ["Si", 0.8794, 0.63, 0.7108], ["O", 0.9485, 0.1746, 0.2975], ["O", 0.609, 0.6159, 0.3778], ["O", 0.5408, 0.8575, 0.3134], ["O", 0.3615, 0.9759, 0.5542], ["O", 0.0147, 0.8105, 0.4929], ["O", 0.0502, 0.1839, 0.7311], ["Si", 0.5019, 0.4592, 0.8276], ["O", 0.5136, 0.3356, 0.8497], ["O", 0.7126, 0.554, 0.7011], ["Si", 0.7635, 0.5764, 0.237], ["O", 0.0523, 0.6163, 0.5335], ["Si", 0.2838, 0.5208, 0.8007], ["O", 0.0358, 0.0397, 0.4772], ["O", 0.3534, 0.4452, 0.8281], ["O", 0.5759, 0.1229, 0.7946], ["O", 0.5443, 0.1174, 0.4907], ["O", 0.7042, 0.986, 0.2394], ["O", 0.8072, 0.2456, 0.4592], ["O", 0.5832, 0.5214, 0.4529], ["Al", 0.6259, 0.5082, 0.3287], ["O", 0.394, 0.6351, 0.7654], ["O", 0.8767, 0.2587, 0.7591], ["O", 0.92, 0.5158, 0.7044], ["O", 0.1486, 0.4159, 0.7725], ["O", 0.4093, 0.68, 0.9074], ["Si", 0.9344, 0.3229, 0.4228], ["O", 0.702, 0.9519, 0.6001], ["O", 0.9161, 0.9244, 0.753], ["O", 0.3529, 0.5222, 0.4228], ["Si", 0.5403, 0.2046, 0.6693], ["O", 0.7047, 0.6974, 0.6182], ["Al", 0.8649, 0.0385, 0.2621], ["O", 0.9747, 0.8808, 0.4039], ["O", 0.5384, 0.4759, 0.771], ["Si", 0.9711, 0.0331, 0.7108], ["Si", 0.2855, 0.6853, 0.6314], ["O", 0.785, 0.1813, 0.6376], ["O", 0.3399, 0.1563, 0.7804], ["O", 0.9708, 0.136, 0.6052], ["O", 0.7484, 0.2604, 0.5505], ["O", 0.9541, 0.7446, 0.672], ["Si", 0.0049, 0.4882, 0.6649], ["O", 0.4841, 0.0815, 0.3263], ["Al", 0.3358, 0.3338, 0.3243], ["Si", 0.9346, 0.5804, 0.4166], ["Si", 0.0455, 0.2143, 0.3424], ["Si", 0.2296, 0.4349, 0.4594], ["Si", 0.0432, 0.8847, 0.6431], ["O", 0.3351, 0.9386, 0.7541], ["O", 0.8747, 0.556, 0.4702], ["O", 0.074, 0.0077, 0.6784], ["O", 0.6146, 0.732, 0.7113], ["Si", 0.6312, 0.8508, 0.2717], ["Al", 0.1311, 0.5255, 0.5405], ["O", 0.0399, 0.3809, 0.6876], ["O", 0.9727, 0.9846, 0.2385], ["Si", 0.3658, 0.477, 0.6284], ["O", 0.7774, 0.8672, 0.292], ["Si", 0.1839, 0.1557, 0.4975], ["O", 0.3496, 0.2051, 0.2988], ["O", 0.5048, 0.2955, 0.7024], ["O", 0.0739, 0.3622, 0.5584], ["Si", 0.3791, 0.0294, 0.4996], ["O", 0.3748, 0.8483, 0.6329], ["O", 0.8824, 0.7221, 0.2212], ["O", 0.2357, 0.5924, 0.8389], ["O", 0.4756, 0.4912, 0.2978], ["O", 0.8374, 0.6451, 0.5529], ["Si", 0.7027, 0.7553, 0.8457], ["O", 0.9206, 0.4421, 0.3966], ["Si", 0.6801, 0.905, 0.5451], ["Al", 0.4021, 0.6367, 0.5437], ["O", 0.1914, 0.3447, 0.3329], ["O", 0.3524, 0.6033, 0.6528], ["Al", 0.4555, 0.9266, 0.3381], ["Si", 0.7164, 0.6387, 0.4238], ["O", 0.1705, 0.189, 0.5514], ["Al", 0.721, 0.2414, 0.7589], ["O", 0.8403, 0.0085, 0.6804], ["Si", 0.0278, 0.3113, 0.7391], ["O", 0.1781, 0.896, 0.6223], ["O", 0.0848, 0.0991, 0.3564], ["O", 0.4178, 0.0929, 0.6396], ["O", 0.2225, 0.7611, 0.8985], ["O", 0.0264, 0.8648, 0.3148], ["O", 0.4234, 0.3648, 0.3786], ["O", 0.9556, 0.8794, 0.5986], ["Si", 0.9538, 0.883, 0.4593], ["O", 0.6101, 0.5263, 0.2183], ["Si", 0.7032, 0.1658, 0.5027], ["O", 0.9175, 0.4355, 0.6164], ["O", 0.5892, 0.1272, 0.7099], ["Si", 0.7779, 0.2949, 0.6061], ["O", 0.6402, 0.7928, 0.8016], ["O", 0.9044, 0.6879, 0.7631], ["O", 0.5435, 0.898, 0.7437], ["Si", 0.4738, 0.4935, 0.4103], ["Al", 0.8996, 0.8165, 0.2731], ["Al", 0.4613, 0.1826, 0.8248], ["O", 0.6145, 0.5942, 0.8543], ["O", 0.0771, 0.4056, 0.452], ["Si", 0.4967, 0.0044, 0.7521], ["O", 0.8608, 0.802, 0.8353], ["Si", 0.079, 0.9554, 0.3609], ["O", 0.7864, 0.4493, 0.2265], ["O", 0.9583, 0.2298, 0.3863], ["O", 0.778, 0.8414, 0.5382], ["O", 0.231, 0.2963, 0.4684], ["O", 0.8138, 0.6006, 0.3925], ["Si", 0.8257, 0.0663, 0.6304], ["O", 0.3042, 0.905, 0.4624], ["O", 0.7228, 0.0369, 0.5125], ["O", 0.7871, 0.7733, 0.4551], ["Si", 0.3256, 0.7232, 0.8721], ["O", 0.22, 0.338, 0.627], ["O", 0.4776, 0.476, 0.6609], ["H", 0.6235, 0.2682, 0.2338], ["H", 0.0647, 0.0345, 0.2279], ["H", 0.3438, 0.41, 0.191], ["H", 0.8768, 0.4645, 0.2293], ["H", 0.415, 0.9257, 0.8452], ["H", 0.2368, 0.8501, 0.8914], ["H", 0.7617, 0.8521, 0.917], ["H", 0.5051, 0.7438, 0.9099]]}, "definitions": "The barrier for holes is the channel's valence edge less the insulator's, and that for electrons is the insulator's conduction edge less the channel's. By our own rule, the glass's valence edge passes over one filled level for every 20 anions, which in oxides usually puts it 0.2 to 0.7 eV under the highest, and with nitrogen can put it further. Its conduction edge passes over up to as many empty levels that are spread over fewer than ten atoms.", "run_times": ["r²SCAN and HSE06 on the channel in our DFT code, 2 runs (3 to 12 atoms): 24 to 45 s each on 16 vCPUs (AMD EPYC, Intel Xeon).", "melt, quench and vibrations of the glass with PET-MAD, 6 runs (116 atoms): 2,184 to 2,346 s each on 4 vCPUs (AMD EPYC).", "r²SCAN relaxation of the glass in our DFT code, 6 runs (116 atoms): 107 to 225 s each on 16 vCPUs (AMD EPYC, Intel Xeon).", "levels of the glass in our DFT code, once with HSE06 and twice with dielectric-dependent PBE0, 6 runs (116 atoms): 189 to 423 s each on 16 vCPUs (AMD EPYC).", "melt and quench of the film with PET-MAD, 16 runs (157 atoms): 2,177 to 3,056 s each on 4 vCPUs (AMD EPYC).", "relaxation of the sheet on the film with PET-MAD and D3, 16 runs (193 atoms): 423 to 910 s each on 4 vCPUs (AMD EPYC).", "r²SCAN+rVV10 relaxation of the stack in our DFT code, 16 runs (193 atoms): 66 to 148 s each on 16 vCPUs (AMD EPYC, Intel Xeon)."]}